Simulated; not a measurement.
{"formula": "Ti3CuAl2C", "space_group": "Fd-3m", "property": "electric field gradients and quadrupole couplings", "method": {"name": "r²SCAN", "program": "dft", "known_error": "In our tests on 74 crystals, 83 quadrupole couplings of various elements lay typically 10% from the measured ones, and within 25% four times in five, though small ones can be far off."}, "notes": ["The gradients are for atoms at rest. Vzz is the tensor's principal value of largest size. A coupling is the size of eQVzz/h, for the isotope's tabulated quadrupole moment Q (Stone, IAEA, INDC(NDS)-0833, 2021)."], "caution": "Some of these results are doubtful; see the notes after them.", "values": {"sites": {"Ti": {"Vzz_1e21_V_per_m2": -7.05, "asymmetry": 0.08, "isotope": "49Ti", "quadrupole_coupling_size_MHz": 42.1, "highest_NQR_line_MHz": 9.02}, "Cu": {"Vzz_1e21_V_per_m2": 0.16, "asymmetry": 0.0, "Vzz_axis": "along ⟨111⟩", "isotope": "63Cu", "quadrupole_coupling_size_MHz": 0.872, "highest_NQR_line_MHz": 0.436}, "Al": {"Vzz_1e21_V_per_m2": -0.47, "asymmetry": 0.0, "isotope": "27Al", "quadrupole_coupling_size_MHz": 1.65, "highest_NQR_line_MHz": 0.495}, "C": {"Vzz_1e21_V_per_m2": -0.47, "asymmetry": 0.0}}}, "structure": {"origin_choice": 2, "cell": {"a": 11.492}, "sites": [["Ti", "48f", 0.4403, 0.125, 0.125], ["Cu", "16c", 0, 0, 0], ["Al", "32e", 0.2083, 0.2083, 0.2083], ["C", "16d", 0.5, 0.5, 0.5]], "relaxed_in": "r²SCAN", "starting_structure": "a guess, made by putting other elements into another crystal's structure, and relaxing or resizing it with learned potentials"}, "ground_state": {"method": "r²SCAN", "program": "dft", "energy_above_hull_meV_per_atom": 0, "magnetic_order": "none"}, "notes_on_the_results": {"notes": ["Among the atoms of Cu, Vzz lies along 4 different directions.", "By Löwdin's projections, Cu's d orbitals hold 9.65 electrons, and dxy + dx²−y² − (dxz + dyz)/2 − dz² is −0.01, with z along the axis of Vzz. These counts move charge from anions to cations, so they compare only between sites with like neighbours, and to about 0.03 electron. A positive imbalance makes Vzz more positive, but uneven p orbitals, which aren't counted, often outweigh it.", "At Ti, Al and C, a coarser mesh of k-points may change the gradient by up to a quarter, or by 0.04 × 10²¹ V/m² where it is small."]}, "run_times": {"this_property": ["r²SCAN single point with electric field gradients (28 atoms, 7×7×7 k-mesh): 16 s on 16 vCPUs (Intel Xeon).", "r²SCAN single point with electric field gradients (28 atoms, 5×5×5 k-mesh): 22 s on 4 vCPUs (Intel Xeon).", "r²SCAN single point (28 atoms, 6×6×6 k-mesh): 48 s on 4 vCPUs (Intel Xeon).", "Together these used 8.9 vCPU-minutes."]}}